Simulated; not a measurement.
{"series": "Core levels after adsorption of the chlorosilanes on Ir(111), with a quarter layer of O in fcc hollows (2×2)", "what_changes": "the number of Cl", "about": "These values are gathered from the members' own records, and the series may have further members that aren't given here. A pair of members is compared in the methods that have both. The methods disagree on it if two put it in opposite orders, each by more than any stated margin, and it's otherwise too close to tell if one is within that margin. Signs are counted likewise. A percentage is null where the mean size is within the margin. Agreement between methods doesn't show that they're right.", "quantities": [{"quantity": "Si 2p3/2 binding energy from the Fermi level, in eV", "methods_and_checks": ["Plane-wave PAW DFT in VASP 6.6.1, as the difference of total energies with and without a core hole, corrected on a surface for the hole's periodic images. Each functional takes the same structure, which r²SCAN+rVV10 in our DFT code relaxed, mostly from a learned potential's proposal. Each element's binding energies are tied to one measured line, so the functionals' agreement on their size shows little, and it's their changes between members that test them. The runs have a frozen core, and on our test molecules r²SCAN's 2p shifts of Al, Si, P and S were on average 6 to 7% larger than all-electron PySCF's, by up to 0.6 eV, and some metals' were off by as large a share or more. A small shift whose initial- and final-state parts nearly cancel can be off by a larger one. A member with unlike atoms of an element gives the sort that its note names. Unless the quantity names an element, that atom can be of another element from one member to the next, as the one that binds comes first. Outside metals each face has its own zero, its vacuum level, so a change of binding energy between faces includes that of their potentials, and spectra wouldn't show it as it stands. Members can differ in their site and coverage, and their own records have the known errors."], "members": [{"member": "SiH3Cl", "note": "2p3/2 of Si in SiH3Cl, bonded to 3 H and Cl; its sort is unchecked against measurements", "r²SCAN": 101.15, "RPBE": 101.13, "PBEsol": 101.03}, {"member": "SiH2Cl2", "note": "2p3/2 of Si in SiH2Cl2, bonded to 2 H and 2 Cl; its sort is unchecked against measurements", "r²SCAN": 101.8, "RPBE": 101.74, "PBEsol": 101.63}, {"member": "SiHCl3", "note": "2p3/2 of Si in SiHCl3, bonded to H and 3 Cl, and to O and Ir of the surface; its own record has a doubt; its sort is unchecked against measurements", "r²SCAN": 101.06, "RPBE": 101.04, "PBEsol": 101.02}, {"member": "SiCl4", "note": "2p3/2 of Si in SiCl4, bonded to 4 Cl; its sort is unchecked against measurements", "r²SCAN": 103.26, "RPBE": 103.03, "PBEsol": 102.96}], "agreement": {"margin": 0.1, "all methods": {"on_each_member's_sign": {"agree": 4, "disagree": 0}, "on_each_pair's_order": {"agree": 5, "disagree": 0, "too_close_to_tell": 1}}, "RPBE against r²SCAN": {"on_each_member's_sign": {"agree": 4, "disagree": 0}, "on_each_pair's_order": {"agree": 5, "disagree": 0, "too_close_to_tell": 1}, "mean_difference": -0.0825, "mean_absolute_difference_as_percent_of_the_mean_size": 0.1, "mean_absolute_difference_in_changes_between_members_as_percent_of_their_mean_size": 9.2}, "PBEsol against r²SCAN": {"on_each_member's_sign": {"agree": 4, "disagree": 0}, "on_each_pair's_order": {"agree": 5, "disagree": 0, "too_close_to_tell": 1}, "mean_difference": -0.158, "mean_absolute_difference_as_percent_of_the_mean_size": 0.2, "mean_absolute_difference_in_changes_between_members_as_percent_of_their_mean_size": 11.4}}}, {"quantity": "shift of the named atom's line from the free molecule's, in eV", "methods_and_checks": ["Plane-wave PAW DFT in VASP 6.6.1, as the difference of total energies with and without a core hole, corrected on a surface for the hole's periodic images. Each functional takes the same structure, which r²SCAN+rVV10 in our DFT code relaxed, mostly from a learned potential's proposal. Each element's binding energies are tied to one measured line, so the functionals' agreement on their size shows little, and it's their changes between members that test them. The runs have a frozen core, and on our test molecules r²SCAN's 2p shifts of Al, Si, P and S were on average 6 to 7% larger than all-electron PySCF's, by up to 0.6 eV, and some metals' were off by as large a share or more. A small shift whose initial- and final-state parts nearly cancel can be off by a larger one. A member with unlike atoms of an element gives the sort that its note names. Unless the quantity names an element, that atom can be of another element from one member to the next, as the one that binds comes first. Outside metals each face has its own zero, its vacuum level, so a change of binding energy between faces includes that of their potentials, and spectra wouldn't show it as it stands. Members can differ in their site and coverage, and their own records have the known errors."], "members": [{"member": "SiH3Cl", "note": "2p3/2 of Si in SiH3Cl, bonded to 3 H and Cl; counted from free SiH3Cl's Si bonded to 3 H and Cl; its sort is unchecked against measurements", "r²SCAN": -1.18, "RPBE": -1.37, "PBEsol": -1.23}, {"member": "SiH2Cl2", "note": "2p3/2 of Si in SiH2Cl2, bonded to 2 H and 2 Cl; counted from free SiH2Cl2's Si bonded to 2 H and 2 Cl; its sort is unchecked against measurements", "r²SCAN": -1.33, "RPBE": -1.48, "PBEsol": -1.37}, {"member": "SiHCl3", "note": "2p3/2 of Si in SiHCl3, bonded to H and 3 Cl, and to O and Ir of the surface; counted from free SiHCl3's Si bonded to H and 3 Cl; its own record has a doubt; its sort is unchecked against measurements", "r²SCAN": -2.78, "RPBE": -2.81, "PBEsol": -2.63}, {"member": "SiCl4", "note": "2p3/2 of Si in SiCl4, bonded to 4 Cl; counted from free SiCl4's Si bonded to 4 Cl; its sort is unchecked against measurements", "r²SCAN": -1.23, "RPBE": -1.41, "PBEsol": -1.29}], "agreement": {"margin": 0.1, "all methods": {"on_each_member's_sign": {"agree": 4, "disagree": 0}, "on_each_pair's_order": {"agree": 4, "disagree": 0, "too_close_to_tell": 2}}, "RPBE against r²SCAN": {"on_each_member's_sign": {"agree": 4, "disagree": 0}, "on_each_pair's_order": {"agree": 4, "disagree": 0, "too_close_to_tell": 2}, "mean_difference": -0.138, "mean_absolute_difference_as_percent_of_the_mean_size": 8.4, "mean_absolute_difference_in_changes_between_members_as_percent_of_their_mean_size": 10.4}, "PBEsol against r²SCAN": {"on_each_member's_sign": {"agree": 4, "disagree": 0}, "on_each_pair's_order": {"agree": 4, "disagree": 0, "too_close_to_tell": 2}, "mean_difference": 0.0, "mean_absolute_difference_as_percent_of_the_mean_size": 4.6, "mean_absolute_difference_in_changes_between_members_as_percent_of_their_mean_size": 13.1}}}, {"quantity": "Cl 2p3/2 binding energy from the Fermi level, in eV", "methods_and_checks": ["Plane-wave PAW DFT in VASP 6.6.1, as the difference of total energies with and without a core hole, corrected on a surface for the hole's periodic images. Each functional takes the same structure, which r²SCAN+rVV10 in our DFT code relaxed, mostly from a learned potential's proposal. Each element's binding energies are tied to one measured line, so the functionals' agreement on their size shows little, and it's their changes between members that test them. The runs have a frozen core, and on our test molecules r²SCAN's 2p shifts of Al, Si, P and S were on average 6 to 7% larger than all-electron PySCF's, by up to 0.6 eV, and some metals' were off by as large a share or more. A small shift whose initial- and final-state parts nearly cancel can be off by a larger one. A member with unlike atoms of an element gives the sort that its note names. Unless the quantity names an element, that atom can be of another element from one member to the next, as the one that binds comes first. Outside metals each face has its own zero, its vacuum level, so a change of binding energy between faces includes that of their potentials, and spectra wouldn't show it as it stands. Members can differ in their site and coverage, and their own records have the known errors."], "members": [{"member": "SiH3Cl", "note": "2p3/2 of Cl in SiH3Cl, bonded to Si, and to Ir of the surface; its sort is unchecked against measurements", "r²SCAN": 199.62, "RPBE": 199.65, "PBEsol": 199.61}, {"member": "SiH2Cl2", "note": "2p3/2 of Cl in SiH2Cl2, bonded to Si, and to Ir of the surface; its sort is unchecked against measurements", "r²SCAN": 199.63, "RPBE": 199.66, "PBEsol": 199.6}, {"member": "SiHCl3", "note": "2p3/2 of Cl in SiHCl3, bonded to Si, and to Ir of the surface; its own record has a doubt; its sort is unchecked against measurements", "r²SCAN": 198.03, "RPBE": 198.13, "PBEsol": 198.16}, {"member": "SiCl4", "note": "2p3/2 of Cl in SiCl4, bonded to Si, and to Ir of the surface; its sort is unchecked against measurements", "r²SCAN": 199.8, "RPBE": 199.79, "PBEsol": 199.73}], "agreement": {"margin": 0.1, "all methods": {"on_each_member's_sign": {"agree": 4, "disagree": 0}, "on_each_pair's_order": {"agree": 5, "disagree": 0, "too_close_to_tell": 1}}, "RPBE against r²SCAN": {"on_each_member's_sign": {"agree": 4, "disagree": 0}, "on_each_pair's_order": {"agree": 5, "disagree": 0, "too_close_to_tell": 1}, "mean_difference": 0.0375, "mean_absolute_difference_as_percent_of_the_mean_size": 0.0, "mean_absolute_difference_in_changes_between_members_as_percent_of_their_mean_size": 6.2}, "PBEsol against r²SCAN": {"on_each_member's_sign": {"agree": 4, "disagree": 0}, "on_each_pair's_order": {"agree": 5, "disagree": 0, "too_close_to_tell": 1}, "mean_difference": 0.005, "mean_absolute_difference_as_percent_of_the_mean_size": 0.0, "mean_absolute_difference_in_changes_between_members_as_percent_of_their_mean_size": 11.7}}}, {"quantity": "shift from the substrate's own line, of a surface atom that the species has changed, in eV", "methods_and_checks": ["Plane-wave PAW DFT in VASP 6.6.1, as the difference of total energies with and without a core hole, corrected on a surface for the hole's periodic images. Each functional takes the same structure, which r²SCAN+rVV10 in our DFT code relaxed, mostly from a learned potential's proposal. Each element's binding energies are tied to one measured line, so the functionals' agreement on their size shows little, and it's their changes between members that test them. The runs have a frozen core, and on our test molecules r²SCAN's 2p shifts of Al, Si, P and S were on average 6 to 7% larger than all-electron PySCF's, by up to 0.6 eV, and some metals' were off by as large a share or more. A small shift whose initial- and final-state parts nearly cancel can be off by a larger one. A member with unlike atoms of an element gives the sort that its note names. Unless the quantity names an element, that atom can be of another element from one member to the next, as the one that binds comes first. Outside metals each face has its own zero, its vacuum level, so a change of binding energy between faces includes that of their potentials, and spectra wouldn't show it as it stands. Members can differ in their site and coverage, and their own records have the known errors."], "members": [{"member": "SiH3Cl", "note": "4f7/2 of surface Ir bonded to 9 Ir, and to Cl of the species; its sort is unchecked against measurements", "r²SCAN": -0.49, "RPBE": -0.49, "PBEsol": -0.44}, {"member": "SiH2Cl2", "note": "4f7/2 of surface Ir bonded to 9 Ir, and to Cl of the species; its sort is unchecked against measurements", "r²SCAN": -0.49, "RPBE": -0.48, "PBEsol": -0.46}, {"member": "SiHCl3", "note": "4f7/2 of surface Ir bonded to 9 Ir, and to Cl of the species; its own record has a doubt; its sort is unchecked against measurements", "r²SCAN": -0.33, "RPBE": -0.32, "PBEsol": -0.31}, {"member": "SiCl4", "note": "4f7/2 of surface Ir bonded to 9 Ir, and to Cl of the species; its sort is unchecked against measurements", "r²SCAN": -0.6, "RPBE": -0.59, "PBEsol": -0.56}], "agreement": {"margin": 0.1, "all methods": {"on_each_member's_sign": {"agree": 4, "disagree": 0}, "on_each_pair's_order": {"agree": 3, "disagree": 0, "too_close_to_tell": 3}}, "RPBE against r²SCAN": {"on_each_member's_sign": {"agree": 4, "disagree": 0}, "on_each_pair's_order": {"agree": 4, "disagree": 0, "too_close_to_tell": 2}, "mean_difference": 0.0075, "mean_absolute_difference_as_percent_of_the_mean_size": 1.6, "mean_absolute_difference_in_changes_between_members_as_percent_of_their_mean_size": 3.7}, "PBEsol against r²SCAN": {"on_each_member's_sign": {"agree": 4, "disagree": 0}, "on_each_pair's_order": {"agree": 4, "disagree": 0, "too_close_to_tell": 2}, "mean_difference": 0.035, "mean_absolute_difference_as_percent_of_the_mean_size": 7.3, "mean_absolute_difference_in_changes_between_members_as_percent_of_their_mean_size": 12.3}}}]}